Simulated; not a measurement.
{"formula": "MgSbS2I", "space_group": "C2/m", "property": "band gap", "method": {"name": "HSE06, without phonons or spin–orbit coupling, but for the values that name the coupling", "program": "dft", "known_error": "In our tests on 150 semiconductors to which it gave 1 to 4 eV, HSE06 missed the measured gap by 0.3 eV on average, and was up to about 1 eV too narrow in ionic ones."}, "notes": ["HSE06's band edges were sought on its k-mesh, at points where the ground state's bands lie at or near their edges, and where its own levels pointed to a narrower gap. So a place that symmetry doesn't fix is usually taken from those bands, and is only rough.", "The change that spin–orbit coupling makes to the gap is from HSE06 made self-consistent with it.", "In our tests on 16 gaps under 4 eV, HSE06 with the coupling was 0.2 eV narrower than measured on average, and it can be 1 eV narrower in an ionic crystal.", "Coordinates of k are in the reciprocal axes of the conventional cell."], "structure": {"cell": {"a": 13.038, "b": 3.94, "c": 9.802, "beta": 92.84}, "sites": [["Mg", "2a", 0, 0, 0], ["Mg", "2c", 0, 0, 0.5], ["Sb", "4i", 0.2993, 0, 0.183], ["S", "4i", 0.0741, 0, 0.7609], ["S", "4i", 0.3621, 0, 0.9504], ["I", "4i", 0.3627, 0, 0.579]], "relaxed_in": "r²SCAN+rVV10", "starting_structure": "a calculated one from the Alexandria database"}, "values": {"band_gap_eV": 2.01, "gap_type": "indirect, but nearly direct", "valence_top_at": "near k = (0.34, 0, 0.28)", "conduction_bottom_at": "near k = (0.6, 0, 0.07)", "least_direct_gap_eV": 2.04, "least_direct_gap_at": "near k = (0.4, 0, 0.27)", "band_gap_with_spin_orbit_eV": 1.85, "least_direct_gap_with_spin_orbit_eV": 1.87}, "ground_state": {"method": "r²SCAN+rVV10", "program": "dft", "energy_above_hull_meV_per_atom": 32, "band_gap_eV": 1.57, "band_gap_with_spin_orbit_eV": 1.42, "magnetic_order": "none"}, "notes_on_the_results": {"notes": ["At their nearest, the two edges' k-points lie 0.18 Å⁻¹ apart."]}, "run_times": {"this_property": ["HSE06 single point with band energies, 2 runs (10 atoms): 14 s (25 k-points, bands at 4 k-points) and 18 s (48 k-points, bands at 3 k-points) on 16 vCPUs (Intel Xeon).", "HSE06+SOC single point with band energies (10 atoms, 25 k-points, bands at 4 k-points): 61 s on 16 vCPUs (Intel Xeon).", "Together these used 25 vCPU-minutes."]}}